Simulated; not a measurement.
{"formula": "Rb2MnTeO6", "space_group": "P-31c", "property": "relaxed structure and formation energy", "method": {"name": "r²SCAN+U (U = 1.7 eV on Mn)", "program": "dft", "known_error": "On oxides and halides with a U in our tests, it missed measured formation enthalpies by 0.03 eV per atom and volumes by 1% on average. Its competing phases and elements may have used any of our builds. Put on one zero, their energies agreed within 0.13 meV per atom in nine of ten, but about one magnetic run in fifty ended in another state."}, "notes": ["A learned potential took the relaxation's first steps, and DFT finished it. No distortion of lower symmetry was looked for, except any that an order of spins or orbitals brings, so the crystal may be unstable against one.", "The values with spin–orbit coupling rest on a further run, with no atom moved and the spins started along c. All the others leave it out.", "The hull is built from a list of measured and predicted phases of these elements, in the same method. Most of those were relaxed by a learned potential and then loosely by DFT, which in a few left the potential's cell as it was.", "The energies of the metals with a U, and of O₂, F₂ and Cl₂, each have a shift that is fitted to measured formation enthalpies.", "The formation energy is relative to bcc Rb, Mn's fitted energy, trigonal Te and O₂'s fitted energy.", "Our list of phases has no other structure of this formula, so none was compared.", "Its gap is called direct or indirect in the zone of the magnetic cell, which is twice as large as the crystal's primitive cell and folds its bands.", "In our tests on oxides, the gap in r²SCAN with a U missed measured ones by 0.5 eV on average, and was about as often too wide as too narrow.", "r²SCAN+U can choose the wrong magnetic order, or give one to a crystal that really has none."], "structure": {"cell": {"a": 5.243, "c": 12.907}, "sites": [["Rb", "4f", "1/3", "2/3", 0.5397], ["Mn", "2c", "1/3", "2/3", 0.25], ["Te", "2a", 0, 0, 0.25], ["O", "12i", 0.0665, 0.3354, 0.1654]], "relaxed_in": "r²SCAN+U (U = 1.7 eV on Mn)", "before_relaxation": {"source": "a guess, made by putting other elements into another crystal's structure, and relaxing or resizing it with learned potentials", "space_group": "P-31c", "cell": {"a": 5.233, "c": 12.965}, "sites": [["Rb", "4f", "1/3", "2/3", 0.5407], ["Mn", "2c", "1/3", "2/3", 0.25], ["Te", "2a", 0, 0, 0.25], ["O", "12i", 0.071, 0.3368, 0.1654]]}}, "values": {"formation_energy_eV_per_atom": -1.685, "energy_above_hull_meV_per_atom": 0, "band_gap_eV": 2.64, "gap_is_direct": false, "least_direct_gap_eV": 2.67, "density_g_per_cm3": 4.86, "volume_Å3_per_atom": 15.37, "magnetic_order": "antiferromagnetic", "kind_of_order_is_decided_in_this_method": true, "net_moment_μB_per_formula_unit": 0.0, "formation_energy_with_spin_orbit_eV_per_atom": -1.678, "band_gap_with_spin_orbit_eV": 2.64, "dimensions_of_bonding": 3, "is_polar": false, "nearest_neighbours_Å": {"Mn–O": 1.93, "Te–O": 1.95, "Rb–O": 2.65}, "neighbours": {"Rb": "6 O (3 at 2.65 and 3 at 3.09 Å) [3 more O at 3.55 Å]", "Mn": "6 O at 1.93 Å [MnO₆ octahedron, angles 78 to 102°]", "Te": "6 O at 1.95 Å [TeO₆ octahedron, angles 77 to 102°]", "O": "1 Mn at 1.93 Å, 1 Te at 1.95 Å (Mn–O–Te 103°) and 2 Rb at 2.65 and 3.09 Å"}, "shortest_distances_of_other_pairs_Å": {"Rb–Rb": 3.2, "Rb–Mn": 3.74}, "lowest_mixture_of_other_formulas": [{"formula": "Rb2TeO4", "space_group": "P4_122", "share_of_atoms": 0.583, "formation_energy_eV_per_atom": -1.602, "structure_is_by_analogy": true}, {"formula": "RbMn6O12", "space_group": "P-1", "share_of_atoms": 0.317, "formation_energy_eV_per_atom": -1.944, "structure_is_from": "the Materials Project"}, {"formula": "Rb2Te2O7", "space_group": "Pbam", "share_of_atoms": 0.092, "formation_energy_eV_per_atom": -1.444, "structure_is_by_analogy": true}, {"formula": "O2", "share_of_atoms": 0.008}], "energy_above_that_mixture_meV_per_atom": -2}, "notes_on_the_results": {"notes": ["Through its 6 O, Mn shares edges with 3 Te. Through its 6 O, Te shares edges with 3 Mn. That count leaves out Rb.", "The relaxed crystal is itself among the listed phases, one built by analogy with a form of Na₂MnTeO₆.", "Occupations of the d shells' natural orbitals, out of 1 for each spin, with U = 1.7 eV on Mn: Mn, majority 0.99 × 3, 0.50 × 2 and minority 0.31 × 2, 0.13 × 2, 0.09."]}, "run_times": {"relaxation_and_ground_state": ["The learned potential PET-OMat, first guess at the structure, which DFT may not use (20 atoms): 11 s on 4 vCPUs (AMD EPYC).", "r²SCAN+U single point, 5 runs (20 atoms, spin-polarised): from 14 s (48 k-points, light settings) to 38 s (48 k-points) on 4 vCPUs (Intel Xeon), summing to 2.0 min.", "r²SCAN+U single point, 7 runs (spin-polarised): from 8 s (40 atoms, 25 k-points, light settings) to 50 s (40 atoms, 36 k-points, light settings) on 16 vCPUs, summing to 2.8 min.", "r²SCAN+U relaxation (20 atoms, 48 k-points, spin-polarised, 6 steps): 20 s on 16 vCPUs (Intel Xeon).", "r²SCAN+U single point (20 atoms, 48 k-points, light settings): 15 s on 4 vCPUs (Intel Xeon).", "r²SCAN+U single point with band energies, 4 runs (40 atoms, spin-polarised): from 24 s (12 k-points, bands at 15 k-points) to 2.9 min (72 k-points, bands at 44 k-points) on 16 vCPUs (Intel Xeon), summing to 7.4 min.", "r²SCAN+U+SOC single point with band energies (40 atoms, 12 k-points, bands at 15 k-points): 1.8 min on 16 vCPUs (Intel Xeon).", "Together these used 3.5 vCPU-hours."]}}